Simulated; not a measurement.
{"series": "Core levels after adsorption of SiMe3Cl on monoclinic ZrO₂(-111)", "what_changes": "how the surface is ended", "about": "These values are gathered from the members' own records, and the series may have further members that aren't given here. A pair of members is compared in the methods that have both. The methods disagree on it if two put it in opposite orders, each by more than any stated margin, and it's otherwise too close to tell if one is within that margin. Signs are counted likewise. A percentage is null where the mean size is within the margin. Agreement between methods doesn't show that they're right.", "quantities": [{"quantity": "Si 2p3/2 binding energy from the clean face's vacuum level, in eV", "methods_and_checks": ["Plane-wave PAW DFT in VASP 6.6.1, as the difference of total energies with and without a core hole, corrected on a surface for the hole's periodic images. Each functional takes the same structure, which r²SCAN+rVV10 in our DFT code relaxed, mostly from a learned potential's proposal. Each element's binding energies are tied to one measured line, so the functionals' agreement on their size shows little, and it's their changes between members that test them. The runs have a frozen core, and on our test molecules r²SCAN's 2p shifts of Al, Si, P and S were on average 6 to 7% larger than all-electron PySCF's, by up to 0.6 eV, and some metals' were off by as large a share or more. A small shift whose initial- and final-state parts nearly cancel can be off by a larger one. A member with unlike atoms of an element gives the sort that its note names. Unless the quantity names an element, that atom can be of another element from one member to the next, as the one that binds comes first. Outside metals each face has its own zero, its vacuum level, so a change of binding energy between faces includes that of their potentials, and spectra wouldn't show it as it stands. Members can differ in their site and coverage, and their own records have the known errors."], "members": [{"member": "bare monoclinic ZrO₂(-111)", "note": "2p3/2 of Si in SiMe3Cl, bonded to 3 C and Cl; its sort is unchecked against measurements", "r²SCAN": 106.77, "HSE06": 106.85, "PBEsol": 106.7}, {"member": "hydroxylated monoclinic ZrO₂(-111), with 4.5 bridging OH per nm²", "note": "2p3/2 of Si in SiMe3Cl, bonded to 3 C and Cl; its sort is unchecked against measurements", "r²SCAN": 106.43, "HSE06": 106.49, "PBEsol": 106.35}], "agreement": {"margin": 0.1, "all methods": {"on_each_member's_sign": {"agree": 2, "disagree": 0}, "on_each_pair's_order": {"agree": 1, "disagree": 0}}, "HSE06 against r²SCAN": {"on_each_member's_sign": {"agree": 2, "disagree": 0}, "on_each_pair's_order": {"agree": 1, "disagree": 0}, "mean_difference": 0.07, "mean_absolute_difference_as_percent_of_the_mean_size": 0.1, "mean_absolute_difference_in_changes_between_members_as_percent_of_their_mean_size": 5.9}, "PBEsol against r²SCAN": {"on_each_member's_sign": {"agree": 2, "disagree": 0}, "on_each_pair's_order": {"agree": 1, "disagree": 0}, "mean_difference": -0.075, "mean_absolute_difference_as_percent_of_the_mean_size": 0.1, "mean_absolute_difference_in_changes_between_members_as_percent_of_their_mean_size": 2.9}}}, {"quantity": "shift from free SiMe3Cl's Si bonded to 3 C and Cl, in eV", "methods_and_checks": ["Plane-wave PAW DFT in VASP 6.6.1, as the difference of total energies with and without a core hole, corrected on a surface for the hole's periodic images. Each functional takes the same structure, which r²SCAN+rVV10 in our DFT code relaxed, mostly from a learned potential's proposal. Each element's binding energies are tied to one measured line, so the functionals' agreement on their size shows little, and it's their changes between members that test them. The runs have a frozen core, and on our test molecules r²SCAN's 2p shifts of Al, Si, P and S were on average 6 to 7% larger than all-electron PySCF's, by up to 0.6 eV, and some metals' were off by as large a share or more. A small shift whose initial- and final-state parts nearly cancel can be off by a larger one. A member with unlike atoms of an element gives the sort that its note names. Unless the quantity names an element, that atom can be of another element from one member to the next, as the one that binds comes first. Outside metals each face has its own zero, its vacuum level, so a change of binding energy between faces includes that of their potentials, and spectra wouldn't show it as it stands. Members can differ in their site and coverage, and their own records have the known errors."], "members": [{"member": "bare monoclinic ZrO₂(-111)", "note": "2p3/2 of Si in SiMe3Cl, bonded to 3 C and Cl; counted from free SiMe3Cl's Si bonded to 3 C and Cl; its sort is unchecked against measurements", "r²SCAN": -0.14, "HSE06": -0.1, "PBEsol": -0.2}, {"member": "hydroxylated monoclinic ZrO₂(-111), with 4.5 bridging OH per nm²", "note": "2p3/2 of Si in SiMe3Cl, bonded to 3 C and Cl; counted from free SiMe3Cl's Si bonded to 3 C and Cl; its sort is unchecked against measurements", "r²SCAN": -0.48, "HSE06": -0.46, "PBEsol": -0.54}], "agreement": {"margin": 0.1, "all methods": {"on_each_member's_sign": {"agree": 1, "disagree": 0, "too_close_to_tell": 1}, "on_each_pair's_order": {"agree": 1, "disagree": 0}}, "HSE06 against r²SCAN": {"on_each_member's_sign": {"agree": 1, "disagree": 0, "too_close_to_tell": 1}, "on_each_pair's_order": {"agree": 1, "disagree": 0}, "mean_difference": 0.03, "mean_absolute_difference_as_percent_of_the_mean_size": 9.7, "mean_absolute_difference_in_changes_between_members_as_percent_of_their_mean_size": 5.9}, "PBEsol against r²SCAN": {"on_each_member's_sign": {"agree": 2, "disagree": 0}, "on_each_pair's_order": {"agree": 1, "disagree": 0}, "mean_difference": -0.06, "mean_absolute_difference_as_percent_of_the_mean_size": 19.4, "mean_absolute_difference_in_changes_between_members_as_percent_of_their_mean_size": 0.0}}}, {"quantity": "Cl 2p3/2 binding energy from the clean face's vacuum level, in eV", "methods_and_checks": ["Plane-wave PAW DFT in VASP 6.6.1, as the difference of total energies with and without a core hole, corrected on a surface for the hole's periodic images. Each functional takes the same structure, which r²SCAN+rVV10 in our DFT code relaxed, mostly from a learned potential's proposal. Each element's binding energies are tied to one measured line, so the functionals' agreement on their size shows little, and it's their changes between members that test them. The runs have a frozen core, and on our test molecules r²SCAN's 2p shifts of Al, Si, P and S were on average 6 to 7% larger than all-electron PySCF's, by up to 0.6 eV, and some metals' were off by as large a share or more. A small shift whose initial- and final-state parts nearly cancel can be off by a larger one. A member with unlike atoms of an element gives the sort that its note names. Unless the quantity names an element, that atom can be of another element from one member to the next, as the one that binds comes first. Outside metals each face has its own zero, its vacuum level, so a change of binding energy between faces includes that of their potentials, and spectra wouldn't show it as it stands. Members can differ in their site and coverage, and their own records have the known errors."], "members": [{"member": "bare monoclinic ZrO₂(-111)", "note": "2p3/2 of Cl in SiMe3Cl, bonded to Si, and to Zr of the surface; its sort is unchecked against measurements", "r²SCAN": 205.31, "HSE06": 205.31, "PBEsol": 205.24}, {"member": "hydroxylated monoclinic ZrO₂(-111), with 4.5 bridging OH per nm²", "note": "2p3/2 of Cl in SiMe3Cl, bonded to Si, and to Zr of the surface; its sort is unchecked against measurements", "r²SCAN": 204.79, "HSE06": 204.78, "PBEsol": 204.73}], "agreement": {"margin": 0.1, "all methods": {"on_each_member's_sign": {"agree": 2, "disagree": 0}, "on_each_pair's_order": {"agree": 1, "disagree": 0}}, "HSE06 against r²SCAN": {"on_each_member's_sign": {"agree": 2, "disagree": 0}, "on_each_pair's_order": {"agree": 1, "disagree": 0}, "mean_difference": -0.005, "mean_absolute_difference_as_percent_of_the_mean_size": 0.0, "mean_absolute_difference_in_changes_between_members_as_percent_of_their_mean_size": 1.9}, "PBEsol against r²SCAN": {"on_each_member's_sign": {"agree": 2, "disagree": 0}, "on_each_pair's_order": {"agree": 1, "disagree": 0}, "mean_difference": -0.065, "mean_absolute_difference_as_percent_of_the_mean_size": 0.0, "mean_absolute_difference_in_changes_between_members_as_percent_of_their_mean_size": 1.9}}}, {"quantity": "shift from free SiMe3Cl's Cl bonded to Si, in eV", "methods_and_checks": ["Plane-wave PAW DFT in VASP 6.6.1, as the difference of total energies with and without a core hole, corrected on a surface for the hole's periodic images. Each functional takes the same structure, which r²SCAN+rVV10 in our DFT code relaxed, mostly from a learned potential's proposal. Each element's binding energies are tied to one measured line, so the functionals' agreement on their size shows little, and it's their changes between members that test them. The runs have a frozen core, and on our test molecules r²SCAN's 2p shifts of Al, Si, P and S were on average 6 to 7% larger than all-electron PySCF's, by up to 0.6 eV, and some metals' were off by as large a share or more. A small shift whose initial- and final-state parts nearly cancel can be off by a larger one. A member with unlike atoms of an element gives the sort that its note names. Unless the quantity names an element, that atom can be of another element from one member to the next, as the one that binds comes first. Outside metals each face has its own zero, its vacuum level, so a change of binding energy between faces includes that of their potentials, and spectra wouldn't show it as it stands. Members can differ in their site and coverage, and their own records have the known errors."], "members": [{"member": "bare monoclinic ZrO₂(-111)", "note": "2p3/2 of Cl in SiMe3Cl, bonded to Si, and to Zr of the surface; counted from free SiMe3Cl's Cl bonded to Si; its sort is unchecked against measurements", "r²SCAN": -0.01, "HSE06": 0.01, "PBEsol": -0.08}, {"member": "hydroxylated monoclinic ZrO₂(-111), with 4.5 bridging OH per nm²", "note": "2p3/2 of Cl in SiMe3Cl, bonded to Si, and to Zr of the surface; counted from free SiMe3Cl's Cl bonded to Si; its sort is unchecked against measurements", "r²SCAN": -0.53, "HSE06": -0.52, "PBEsol": -0.59}], "agreement": {"margin": 0.1, "all methods": {"on_each_member's_sign": {"agree": 1, "disagree": 0, "too_close_to_tell": 1}, "on_each_pair's_order": {"agree": 1, "disagree": 0}}, "HSE06 against r²SCAN": {"on_each_member's_sign": {"agree": 1, "disagree": 0, "too_close_to_tell": 1}, "on_each_pair's_order": {"agree": 1, "disagree": 0}, "mean_difference": 0.015, "mean_absolute_difference_as_percent_of_the_mean_size": 5.6, "mean_absolute_difference_in_changes_between_members_as_percent_of_their_mean_size": 1.9}, "PBEsol against r²SCAN": {"on_each_member's_sign": {"agree": 1, "disagree": 0, "too_close_to_tell": 1}, "on_each_pair's_order": {"agree": 1, "disagree": 0}, "mean_difference": -0.065, "mean_absolute_difference_as_percent_of_the_mean_size": 24.1, "mean_absolute_difference_in_changes_between_members_as_percent_of_their_mean_size": 1.9}}}, {"quantity": "C 1s binding energy from the clean face's vacuum level, in eV", "methods_and_checks": ["Plane-wave PAW DFT in VASP 6.6.1, as the difference of total energies with and without a core hole, corrected on a surface for the hole's periodic images. Each functional takes the same structure, which r²SCAN+rVV10 in our DFT code relaxed, mostly from a learned potential's proposal. Each element's binding energies are tied to one measured line, so the functionals' agreement on their size shows little, and it's their changes between members that test them. The runs have a frozen core, and on our test molecules r²SCAN's 2p shifts of Al, Si, P and S were on average 6 to 7% larger than all-electron PySCF's, by up to 0.6 eV, and some metals' were off by as large a share or more. A small shift whose initial- and final-state parts nearly cancel can be off by a larger one. A member with unlike atoms of an element gives the sort that its note names. Unless the quantity names an element, that atom can be of another element from one member to the next, as the one that binds comes first. Outside metals each face has its own zero, its vacuum level, so a change of binding energy between faces includes that of their potentials, and spectra wouldn't show it as it stands. Members can differ in their site and coverage, and their own records have the known errors."], "members": [{"member": "bare monoclinic ZrO₂(-111)", "note": "1s of C in SiMe3Cl, bonded to 3 H and Si; its sort is unchecked against measurements", "r²SCAN": 290.16, "HSE06": 290.2, "PBEsol": 290.16}, {"member": "hydroxylated monoclinic ZrO₂(-111), with 4.5 bridging OH per nm²", "note": "1s of C in SiMe3Cl, bonded to 3 H and Si; its sort is unchecked against measurements", "r²SCAN": 289.85, "HSE06": 289.89, "PBEsol": 289.84}], "agreement": {"margin": 0.1, "all methods": {"on_each_member's_sign": {"agree": 2, "disagree": 0}, "on_each_pair's_order": {"agree": 1, "disagree": 0}}, "HSE06 against r²SCAN": {"on_each_member's_sign": {"agree": 2, "disagree": 0}, "on_each_pair's_order": {"agree": 1, "disagree": 0}, "mean_difference": 0.04, "mean_absolute_difference_as_percent_of_the_mean_size": 0.0, "mean_absolute_difference_in_changes_between_members_as_percent_of_their_mean_size": 0.0}, "PBEsol against r²SCAN": {"on_each_member's_sign": {"agree": 2, "disagree": 0}, "on_each_pair's_order": {"agree": 1, "disagree": 0}, "mean_difference": -0.005, "mean_absolute_difference_as_percent_of_the_mean_size": 0.0, "mean_absolute_difference_in_changes_between_members_as_percent_of_their_mean_size": 3.2}}}, {"quantity": "shift from free SiMe3Cl's C bonded to 3 H and Si, in eV", "methods_and_checks": ["Plane-wave PAW DFT in VASP 6.6.1, as the difference of total energies with and without a core hole, corrected on a surface for the hole's periodic images. Each functional takes the same structure, which r²SCAN+rVV10 in our DFT code relaxed, mostly from a learned potential's proposal. Each element's binding energies are tied to one measured line, so the functionals' agreement on their size shows little, and it's their changes between members that test them. The runs have a frozen core, and on our test molecules r²SCAN's 2p shifts of Al, Si, P and S were on average 6 to 7% larger than all-electron PySCF's, by up to 0.6 eV, and some metals' were off by as large a share or more. A small shift whose initial- and final-state parts nearly cancel can be off by a larger one. A member with unlike atoms of an element gives the sort that its note names. Unless the quantity names an element, that atom can be of another element from one member to the next, as the one that binds comes first. Outside metals each face has its own zero, its vacuum level, so a change of binding energy between faces includes that of their potentials, and spectra wouldn't show it as it stands. Members can differ in their site and coverage, and their own records have the known errors."], "members": [{"member": "bare monoclinic ZrO₂(-111)", "note": "1s of C in SiMe3Cl, bonded to 3 H and Si; counted from free SiMe3Cl's C bonded to 3 H and Si; its sort is unchecked against measurements", "r²SCAN": 0.01, "HSE06": 0.04, "PBEsol": -0.04}, {"member": "hydroxylated monoclinic ZrO₂(-111), with 4.5 bridging OH per nm²", "note": "1s of C in SiMe3Cl, bonded to 3 H and Si; counted from free SiMe3Cl's C bonded to 3 H and Si; its sort is unchecked against measurements", "r²SCAN": -0.3, "HSE06": -0.28, "PBEsol": -0.35}], "agreement": {"margin": 0.1, "all methods": {"on_each_member's_sign": {"agree": 1, "disagree": 0, "too_close_to_tell": 1}, "on_each_pair's_order": {"agree": 1, "disagree": 0}}, "HSE06 against r²SCAN": {"on_each_member's_sign": {"agree": 1, "disagree": 0, "too_close_to_tell": 1}, "on_each_pair's_order": {"agree": 1, "disagree": 0}, "mean_difference": 0.025, "mean_absolute_difference_as_percent_of_the_mean_size": 16.1, "mean_absolute_difference_in_changes_between_members_as_percent_of_their_mean_size": 3.2}, "PBEsol against r²SCAN": {"on_each_member's_sign": {"agree": 1, "disagree": 0, "too_close_to_tell": 1}, "on_each_pair's_order": {"agree": 1, "disagree": 0}, "mean_difference": -0.05, "mean_absolute_difference_as_percent_of_the_mean_size": 32.3, "mean_absolute_difference_in_changes_between_members_as_percent_of_their_mean_size": 0.0}}}, {"quantity": "shift from the substrate's own line, of a surface atom that the species has changed, in eV", "methods_and_checks": ["Plane-wave PAW DFT in VASP 6.6.1, as the difference of total energies with and without a core hole, corrected on a surface for the hole's periodic images. Each functional takes the same structure, which r²SCAN+rVV10 in our DFT code relaxed, mostly from a learned potential's proposal. Each element's binding energies are tied to one measured line, so the functionals' agreement on their size shows little, and it's their changes between members that test them. The runs have a frozen core, and on our test molecules r²SCAN's 2p shifts of Al, Si, P and S were on average 6 to 7% larger than all-electron PySCF's, by up to 0.6 eV, and some metals' were off by as large a share or more. A small shift whose initial- and final-state parts nearly cancel can be off by a larger one. A member with unlike atoms of an element gives the sort that its note names. Unless the quantity names an element, that atom can be of another element from one member to the next, as the one that binds comes first. Outside metals each face has its own zero, its vacuum level, so a change of binding energy between faces includes that of their potentials, and spectra wouldn't show it as it stands. Members can differ in their site and coverage, and their own records have the known errors."], "members": [{"member": "bare monoclinic ZrO₂(-111)", "note": "3d5/2 of surface Zr bonded to 6 O, and to Cl of the species; its sort is unchecked against measurements", "r²SCAN": 0.11, "HSE06": 0.13, "PBEsol": 0.09}, {"member": "hydroxylated monoclinic ZrO₂(-111), with 4.5 bridging OH per nm²", "note": "3d5/2 of surface Zr bonded to 6 O, and to Cl of the species; its sort is unchecked against measurements", "r²SCAN": -0.19, "HSE06": -0.2, "PBEsol": -0.17}], "agreement": {"margin": 0.1, "all methods": {"on_each_member's_sign": {"agree": 1, "disagree": 0, "too_close_to_tell": 1}, "on_each_pair's_order": {"agree": 1, "disagree": 0}}, "HSE06 against r²SCAN": {"on_each_member's_sign": {"agree": 2, "disagree": 0}, "on_each_pair's_order": {"agree": 1, "disagree": 0}, "mean_difference": 0.005, "mean_absolute_difference_as_percent_of_the_mean_size": 10.0, "mean_absolute_difference_in_changes_between_members_as_percent_of_their_mean_size": 10.0}, "PBEsol against r²SCAN": {"on_each_member's_sign": {"agree": 1, "disagree": 0, "too_close_to_tell": 1}, "on_each_pair's_order": {"agree": 1, "disagree": 0}, "mean_difference": 0.0, "mean_absolute_difference_as_percent_of_the_mean_size": 13.3, "mean_absolute_difference_in_changes_between_members_as_percent_of_their_mean_size": 13.3}}}]}